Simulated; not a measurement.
{"formula": "La2IrPt3Al4", "space_group": "P-4m2", "property": "phonon-limited electrical resistivity", "method": {"name": "Harmonic phonons and their coupling to the electrons by linear response in PBEsol, with spin–orbit coupling, and then the Boltzmann equation, whose result our own script scales to the converged plasma energy", "program": "dft", "known_error": "In our tests on 16 heavy metals it gave 0.6 to 1.3 times the measured resistivities, and typically 0.85 times."}, "notes": ["The mesh of phonons stands for a supercell 12 Å wide. The electrons' smearing of 0.4 eV, with which the phonons were calculated, can hide a weak charge-density wave. For the sums over the Fermi surface, the phonons and their coupling were interpolated onto a much denser mesh.", "The resistivity that is given without an axis is the inverse of the conductivity's mean over directions, the mean free path is a mean too, and the plasma energy a root mean square.", "In our tests on 19 superconductors, which were without spin–orbit coupling, λ in PBEsol missed the value inferred from experiment by a factor of 1.4 on average.", "It's in PBEsol since we don't run r²SCAN's linear response with spin–orbit coupling."], "caution": "Some of these results are doubtful; see the notes after them.", "values": {"resistivity_300K_microohm_cm": 53, "resistivity_by_axis_300K_microohm_cm": {"a": 42, "c": 110}, "resistivity_rise_300K_percent_per_K": 0.35, "resistivity_77K_microohm_cm": 10, "resistivity_of_8nm_wire_along_best_of_three_axes_300K_microohm_cm": 55, "current_weighted_mean_free_path_300K_nm": 3.4, "drude_lifetime_300K_fs": 7.6, "electronic_thermal_conductivity_by_wiedemann_franz_300K_W_per_m_K": 14, "plasma_energy_eV": 3.5, "plasma_energy_by_axis_eV": {"a": 3.9, "c": 2.4}, "root_mean_square_fermi_speed_1e6_m_per_s": 0.38, "states_of_both_spins_at_fermi_level_per_eV_per_atom": 0.6, "electron_phonon_coupling_lambda": 0.54, "transport_electron_phonon_coupling": 0.55, "phonon_energy_below_which_half_of_the_transport_coupling_lies_meV": 11, "phonon_energy_below_which_half_of_the_resistivity_at_77K_lies_meV": 9.3}, "structure": {"cell": {"a": 4.295, "c": 10.428}, "sites": [["La", "2g", 0, 0.5, 0.2474], ["Ir", "1a", 0, 0, 0], ["Pt", "1b", 0.5, 0.5, 0], ["Pt", "2g", 0, 0.5, 0.6332], ["Al", "1c", 0.5, 0.5, 0.5], ["Al", "1d", 0, 0, 0.5], ["Al", "2g", 0, 0.5, 0.8767]], "relaxed_in": "r²SCAN", "starting_structure": "a calculated one from the Alexandria database"}, "ground_state": {"method": "r²SCAN", "program": "dft", "energy_above_hull_meV_per_atom": 9, "magnetic_order": "none"}, "notes_on_the_results": {"notes": ["The values aren't for the structure given, but for the one to which it relaxes again in PBEsol without spin–orbit coupling, where its volume is 2.0% smaller.", "In μΩ cm, the resistivity is 1207 times the transport coupling, λ_tr, over the square of the plasma energy in eV, times 0.97 for how fully 300 K excites the phonons, and times 1.00 for the rest: the current favours the states that scatter least, and the bands change within kT of the Fermi level. The rise with temperature and the value at 77 K are by Ziman's formula, which at 77 K lay 10 to 80% above the full Boltzmann equation in our tests.", "The wire is a square one along a, the best of three directions at right angles, whose walls scatter every electron diffusely. Wires in other directions may differ: in our two tests on cubic metals, they gave up to 7% more in NiAl, and about twice as much in ReO₃.", "The mean free path isn't scaled to the converged plasma energy, and its convergence with the mesh for the Fermi surface wasn't checked. With an eighth of the points on the mesh for the Fermi surface, the resistivity comes out within 1%, and the wire's differs by under 1%. The full mesh's density of states is within 3% of the converged one. The phonons' own mesh wasn't refined. At q = (0, 0, 0.5), q = (0.5, 0, 0.5) and q = (0.5, 0.5, 0.5) in the reciprocal axes of the cell that is given, where a distortion would double the primitive cell, the phonons are merely interpolated, so an instability there could be missed."]}, "run_times": {"this_property": ["PBEsol single point, 2 runs (10 atoms): 9 s (64 k-points) and 23 s (486 k-points) on 4 vCPUs (Intel Xeon).", "PBEsol relaxation (10 atoms, 196 k-points, 5 steps): 29 s on 4 vCPUs (Intel Xeon).", "PBEsol+SOC DFPT electron–phonon coupling with its ground state, Boltzmann resistivity and Eliashberg equations (10 atoms, 216 k-points, 8-point q-mesh, 4,096-point fine k- and q-mesh): 3.2 h on 60 vCPUs (Intel Xeon).", "Together these used 190 vCPU-hours."]}}